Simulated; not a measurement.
{"formula": "SrCuNi2F8", "space_group": "Cmmm", "property": "magnetic ground state among collinear orders", "method": {"name": "r²SCAN+U (U = 3 eV on Cu and 2.4 eV on Ni)", "program": "dft", "known_error": "On oxides and halides with a U in our tests, it told rightly whether a magnet has a net moment or is an antiferromagnet in 158 of 184, missed measured ordered moments by 0.3 μB on average, and gave an order to 10 of 11 that really have none. Its competing phases and elements may have used any of our builds. Put on one zero, their energies agreed within 0.13 meV per atom in nine of ten, but about one magnetic run in fifty ended in another state."}, "notes": ["The moments are spins alone, and a site's is that within a sphere whose radius is about 0.4 of its atom's shortest bond.", "A label such as F2 counts that element's sites, in the structure's order.", "In our tests on five chlorides and bromides, the gap in r²SCAN with a U was up to 1.5 eV too narrow. We have tested no fluoride, whose gap may be several eV too narrow.", "Where Cu is beyond divalent, the gap and the moments can be false: r²SCAN with a U gave both to LaCuO₃, whose films are paramagnetic metals (Wang et al., arXiv:2504.07369, 2025)."], "caution": "Some of these results are doubtful; see the notes after them.", "values": {"magnetic_order": "antiferromagnetic", "kind_of_order_is_decided_in_this_method": true, "net_moment_μB_per_formula_unit": 0.0, "site_moments_μB": {"Cu": [0.81, -0.81], "Ni": [1.75, -1.75], "F2": [0.07, -0.07]}, "list_of_orders": [{"order": "the ground state's order (spins opposed in none of the Ni–Ni pairs at 3.03 Å, all at 3.48 Å, all of the Cu–Ni pairs at 3.70 Å and none at 3.90 Å)", "energy_meV_per_magnetic_atom": -24}, {"order": "spins opposed in none of the Ni–Ni pairs at 3.03 Å, all at 3.48 Å, all of the Cu–Ni pairs at 3.70 Å and all at 3.90 Å", "energy_meV_per_magnetic_atom": -23}, {"order": "spins opposed in none of the Ni–Ni pairs at 3.03 Å, none at 3.48 Å, all of the Cu–Ni pairs at 3.70 Å and none at 3.90 Å", "energy_meV_per_magnetic_atom": -21}, {"order": "Cu opposed to Ni (spins opposed in none of the Ni–Ni pairs at 3.03 Å, none at 3.48 Å, all of the Cu–Ni pairs at 3.70 Å and all at 3.90 Å)", "energy_meV_per_magnetic_atom": -19.9}, {"order": "spins opposed in all of the Ni–Ni pairs at 3.03 Å, all at 3.48 Å, half of the Cu–Ni pairs at 3.70 Å and half at 3.90 Å", "energy_meV_per_magnetic_atom": -12.0}, {"order": "parallel spins", "energy_meV_per_magnetic_atom": 0}]}, "structure": {"cell": {"a": 6.753, "b": 7.184, "c": 6.496}, "sites": [["Sr", "2a", 0, 0, 0], ["Cu", "2d", 0, 0, 0.5], ["Ni", "4l", 0, 0.5, 0.2666], ["F", "4i", 0, 0.3326, 0], ["F", "4j", 0, 0.316, 0.5], ["F", "8o", 0.2047, 0, 0.2907]], "relaxed_in": "r²SCAN+U (U = 3 eV on Cu and 2.4 eV on Ni)", "starting_structure": "a calculated one from the Alexandria database"}, "ground_state": {"method": "r²SCAN+U", "program": "dft", "energy_above_hull_meV_per_atom": 94}, "notes_on_the_results": {"notes": ["By their coarse meshes of k-points, the list's energies can be several meV off.", "Spins are parallel out to 3.03 Å, and opposed in all of the Ni–Ni pairs at 3.46 Å and in all of the Cu–Ni pairs at 3.70 Å.", "This is the lowest state found from 16 collinear starts. The list's distances and energies, per Cu or Ni atom, are from rougher runs with fewer k-points, on the structure relaxed from parallel spins. With the two compared states relaxed and with the full k-points, this state lies 24 meV per Cu or Ni atom below parallel spins. The list leaves out further states, from −13.2 up.", "The electrons with a U may settle in several states, and this is the lowest that a search found in this cell."]}}